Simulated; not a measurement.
{"material": "Im-3m W(110) on P-3m1 PdTe₂(0001)", "family": "joints between two conductors", "design": {"substrate": "PdTe2", "film": "W", "fit": 1}, "method": "One abrupt interface between two stoichiometric slabs in vacuum, at 0 K, with the film strained to the substrate. Indices are on the axes of each space group's standard setting. Each crystal was relaxed beforehand in r²SCAN+rVV10 in VASP. The learned potential PET-MAD ranked its faces and endings, and with D3 chose the arrangement, and but for magnetic metals and some other magnets set the film's thinning and inner displacements and each slab's far face, which DFT holds as they are. r²SCAN+rVV10 in our DFT code (PAW, 480 eV, dipole correction) relaxed up to 6 Å on each side of the interface, and the same atoms of each slab alone, for up to three pairs of endings. The values are those of the pair with the highest work of separation less the cost of its two cuts, which is the potential's less what the bare slabs gain in DFT.", "check_against_measurements": {"summary": "The works were compared with published values for 30 pairs. The 6 pairs of solid elements, whose values rest on estimated surface energies, were 0.27 J/m² off (root mean square), but the 24 of a metal on a carbide, nitride or boride, mostly measured as liquid drops and then raised by 28% (the median by which the solid metals' calculated surface energies exceed their liquids' measured surface tensions), were 1.3 J/m² too high on average, and their differences hardly beat predicting none (1.15 against 1.26 J/m²). The work functions of 41 faces, nearly all of elements, were 0.31 eV off, and 0.11 eV too low on average. Works between other compounds, and the distance, are unchecked. About a fifth of the library was added after this comparison: most of its magnets, ordered alloys and semimetals, every crystal of over 24 atoms, and those with Pr, Nd or a noble gas.", "properties": {"work of separation": {"bar": "missed, with an error in a change of 1.18 J/m², against a bar of 0.45 and 1.44 for predicting no change", "least_change_taken_as_resolved": "1.45 J/m²"}, "contact potential": {"bar": "missed, with an error in a change of 0.41 eV, against a bar of 0.30 and 0.82 for predicting no change", "least_change_taken_as_resolved": "0.45 eV"}}}, "warnings": ["Nothing tests how far the two crystals would react in time, or whether this interface could be grown. Other faces, endings or oxygen contents can give very different values."], "substrate": {"formula": "PdTe2", "space_group": "P-3m1", "lattice_lengths_A": [4.056, 4.056, 5.169], "face": "(0001)", "cells_in_the_ending": 1, "outer_planes_before_relaxing": "Te, Pd at 1.4 Å, Te at 2.7 Å", "on_the_relaxed_bare_face": "each element's outermost atom lies at a depth of 0.0 Å for Te and 1.4 Å for Pd", "bare_work_function_eV": 4.88}, "film": {"formula": "W", "space_group": "Im-3m", "lattice_lengths_A": [3.159, 3.159, 3.159], "face": "(110)", "cells_in_the_ending": 1, "outer_planes_before_relaxing": "W, W at 2.2 Å", "note": "The lattice lengths are the unstrained crystal's, and the bare levels the strained film's.", "bare_work_function_eV": 4.97}, "fit": "8 cells of W(110) on 4 of PdTe₂(0001), with [3-31] along [1-100], in 57.0 Å² and 84 atoms; the film is strained by +3.2% and −2.2% in the plane and −0.3% along its normal", "values": {"work_of_separation_J_per_m2": 2.45, "shortest_distance_across_A": 2.67, "contact_potential_eV": 0.09}, "standard_errors": {}, "definitions": {"work_of_separation_J_per_m2": "The energy to part the interface into two relaxed slabs, with the film still strained.", "shortest_distance_across_A": "The shortest distance between an atom of the substrate and one of the film.", "contact_potential_eV": "The film's work function less the substrate's, on the bare faces that join."}, "search": ["the learned potential PET-MAD, with D3's dispersion, relaxed 32 placings, and has a work of separation of 2.43 J/m² for this one", "PdTe₂ ends, before relaxing and in one cell of its face, in Te, Pd at 1.4 Å, Te at 2.7 Å"], "other_endings": [], "bonding": "shortest distance across 2.67 Å (W–Te, the film's atom first); contacts within 1.17 times their covalent radii and 0.7 Å of both atoms' shortest: W–Te 17.6 per nm² at 2.67–3.23 Å", "structure": {"cell_A": [[0.0, 7.025, 0.0], [-8.111, 0.0, 0.0], [0.0, 0.0, 40.32]], "symbols": "Te Pd Te Te Pd Te Te Pd Te Te Pd Te Te Pd Te Te Pd Te Te Pd Te Te Pd Te Te Pd Te Te Pd Te Te Pd Te Te Pd Te W W W W W W W W W W W W W W W W W W W W W W W W W W W W W W W W W W W W W W W W W W W W W W W W", "substrate_atoms": 36, "positions_from_the_learned_potential_A": [[-2.03, 1.17, 6.91], [-4.06, 7.02, 8.28], [-4.06, 2.34, 9.62], [-2.03, 1.17, 12.08], [-4.06, 0.0, 13.45], [-4.06, 2.34, 14.82], [-2.05, 1.26, 17.18], [-4.03, 6.98, 18.45], [-4.35, 2.12, 20.04], [-4.06, 4.68, 6.91], [-6.09, 3.51, 8.28], [-6.09, 5.85, 9.62], [-4.06, 4.68, 12.08], [-6.08, 3.51, 13.45], [-6.08, 5.85, 14.82], [-4.07, 4.62, 17.17], [-6.11, 3.49, 18.54], [-5.88, 5.76, 20.22], [-6.09, 1.17, 6.91], [-0.0, 7.02, 8.28], [-0.0, 2.34, 9.62], [-6.08, 1.17, 12.08], [0.0, 0.0, 13.45], [0.0, 2.34, 14.82], [-6.09, 1.11, 17.08], [-8.06, 0.04, 18.5], [-0.06, 2.42, 19.91], [-0.0, 4.68, 6.91], [-2.03, 3.51, 8.28], [-2.03, 5.85, 9.62], [0.0, 4.68, 12.08], [-2.03, 3.51, 13.45], [-2.03, 5.85, 14.82], [-8.04, 4.75, 17.12], [-2.06, 3.57, 18.56], [-1.86, 5.91, 20.02], [-6.9, 1.28, 33.41], [-5.39, 0.85, 31.27], [-6.91, 1.29, 29.05], [-5.39, 0.85, 26.82], [-6.9, 1.29, 24.6], [-5.39, 0.84, 22.38], [-7.92, 3.92, 33.41], [-6.4, 3.48, 31.27], [-7.92, 3.93, 29.05], [-6.4, 3.49, 26.81], [-7.91, 3.92, 24.56], [-6.4, 3.5, 22.29], [-0.82, 6.55, 33.41], [-7.42, 6.12, 31.27], [-0.83, 6.56, 29.05], [-7.42, 6.11, 26.82], [-0.83, 6.55, 24.62], [-7.46, 6.15, 22.42], [-1.84, 2.16, 33.41], [-0.32, 1.73, 31.27], [-1.84, 2.17, 29.05], [-0.32, 1.73, 26.83], [-1.84, 2.17, 24.64], [-0.33, 1.71, 22.46], [-2.85, 4.8, 33.41], [-1.33, 4.36, 31.27], [-2.86, 4.8, 29.05], [-1.33, 4.36, 26.83], [-2.84, 4.8, 24.62], [-1.34, 4.35, 22.37], [-3.86, 0.41, 33.41], [-2.35, 7.0, 31.27], [-3.87, 0.41, 29.05], [-2.35, 7.0, 26.83], [-3.88, 0.42, 24.61], [-2.35, 7.02, 22.47], [-4.88, 3.04, 33.41], [-3.36, 2.61, 31.27], [-4.88, 3.05, 29.05], [-3.37, 2.61, 26.83], [-4.89, 3.05, 24.58], [-3.33, 2.61, 22.47], [-5.89, 5.67, 33.41], [-4.37, 5.24, 31.27], [-5.9, 5.68, 29.05], [-4.38, 5.24, 26.82], [-5.9, 5.67, 24.57], [-4.34, 5.24, 22.45]], "relaxed_positions_A": [[-2.03, 1.17, 6.91], [-4.06, 7.02, 8.28], [-4.06, 2.34, 9.62], [-2.03, 1.17, 12.08], [-4.06, 0.0, 13.45], [-4.06, 2.34, 14.82], [-2.06, 1.28, 17.15], [-4.04, 7.01, 18.44], [-4.27, 2.17, 20.01], [-4.06, 4.68, 6.91], [-6.09, 3.51, 8.28], [-6.09, 5.85, 9.62], [-4.06, 4.68, 12.08], [-6.08, 3.51, 13.45], [-6.08, 5.85, 14.82], [-4.08, 4.67, 17.2], [-6.12, 3.52, 18.56], [-5.89, 5.8, 20.23], [-6.09, 1.17, 6.91], [-0.0, 7.02, 8.28], [-0.0, 2.34, 9.62], [-6.08, 1.17, 12.08], [0.0, 0.0, 13.45], [0.0, 2.34, 14.82], [-6.11, 1.15, 17.08], [-8.04, 0.05, 18.51], [-0.05, 2.39, 19.9], [-0.0, 4.68, 6.91], [-2.03, 3.51, 8.28], [-2.03, 5.85, 9.62], [0.0, 4.68, 12.08], [-2.03, 3.51, 13.45], [-2.03, 5.85, 14.82], [-8.06, 4.77, 17.16], [-2.07, 3.56, 18.57], [-1.86, 5.92, 20.07], [-6.93, 1.31, 33.45], [-5.41, 0.87, 31.32], [-6.93, 1.31, 29.09], [-5.41, 0.87, 26.86], [-6.92, 1.31, 24.63], [-5.41, 0.87, 22.42], [-7.94, 3.94, 33.45], [-6.42, 3.51, 31.32], [-7.95, 3.95, 29.09], [-6.43, 3.51, 26.85], [-7.94, 3.94, 24.61], [-6.43, 3.51, 22.38], [-0.84, 6.58, 33.45], [-7.44, 6.14, 31.32], [-0.85, 6.58, 29.09], [-7.44, 6.14, 26.86], [-0.86, 6.58, 24.66], [-7.48, 6.16, 22.45], [-1.86, 2.18, 33.45], [-0.34, 1.75, 31.32], [-1.86, 2.19, 29.09], [-0.34, 1.75, 26.87], [-1.86, 2.2, 24.68], [-0.35, 1.76, 22.48], [-2.87, 4.82, 33.45], [-1.35, 4.38, 31.32], [-2.88, 4.83, 29.09], [-1.35, 4.39, 26.87], [-2.87, 4.82, 24.66], [-1.37, 4.38, 22.45], [-3.88, 0.43, 33.45], [-2.37, 7.02, 31.32], [-3.89, 0.44, 29.09], [-2.37, 7.02, 26.87], [-3.9, 0.44, 24.65], [-2.37, 7.05, 22.5], [-4.9, 3.06, 33.45], [-3.38, 2.63, 31.32], [-4.9, 3.07, 29.09], [-3.39, 2.63, 26.87], [-4.91, 3.08, 24.63], [-3.38, 2.64, 22.49], [-5.91, 5.7, 33.45], [-4.39, 5.26, 31.32], [-5.92, 5.7, 29.09], [-4.4, 5.26, 26.86], [-5.92, 5.7, 24.62], [-4.37, 5.26, 22.47]], "largest_force_eV_per_A": 0.052}, "run_times": ["structure search with the learned potential PET-MAD and D3 (84 atoms): 81 s on 16 vCPUs (AMD EPYC).", "r²SCAN+rVV10 relaxation of a slab in our DFT code, 3 runs (36 to 84 atoms): 31 to 254 s each on 16 vCPUs (Intel Xeon).", "r²SCAN+rVV10 single point of a slab in our DFT code, 3 runs (36 to 84 atoms): 57 to 283 s each on 16 vCPUs (Intel Xeon)."]}